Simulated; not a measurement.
{"formula": "SrPtIn", "space_group": "Pnma", "property": "pair of antisites", "of": {"defect": "In and Pt on each other's sites", "charge": 0}, "method": {"name": "r²SCAN supercell, relaxed in a fixed cell", "program": "dft", "known_error": "It wasn't checked against measurement; in our tests larger cells changed it by up to 0.52 eV, and may change it by more where the two atoms aren't neighbours or leave their sites."}, "notes": ["Two nearby atoms of unlike elements, from among In, Pt and Sr, were exchanged in a supercell of 48 atoms that repeats every 11.4 Å, and all atoms were relaxed in the fixed cell.", "The values leave out spin–orbit coupling."], "values": {"energy_to_exchange_two_nearby_atoms_eV": 1.6}, "structure": {"cell": {"a": 7.623, "b": 4.53, "c": 8.514}, "sites": [["Sr", "4c", 0.0304, 0.25, 0.1786], ["Pt", "4c", 0.2784, 0.25, 0.8795], ["In", "4c", 0.1463, 0.25, 0.5654]], "relaxed_in": "r²SCAN", "starting_structure": "a calculated one from the Materials Project"}, "ground_state": {"method": "r²SCAN", "program": "dft", "energy_above_hull_meV_per_atom": 0, "magnetic_order": "none"}, "notes_on_the_results": {"notes": ["The cheapest pair that stays exchanged is In–Pt (2.82 Å), whose exchange takes 1.60 eV.", "The mean distance to the atoms that were nearest to each site goes from 2.84 to 2.85 Å with Pt on In's site (3 Pt and 1 In, which end at 2.69 to 3.07 Å) and from 2.84 to 2.92 Å with In on Pt's site (1 Pt and 3 In, which end at 2.69 to 3.15 Å).", "A learned potential (PET-OMat) gave DFT its first guesses, and found no other low minimum by pushing the atoms around this pair, leaving aside any in which it goes back. Also relaxed: In–Sr (3.59 Å), 0.01 eV higher; In–Pt (2.84 Å), 0.04 eV higher; In–Pt (2.86 Å), 0.08 eV higher; In–Sr (3.48 Å), 0.13 eV higher; In–Sr (3.42 Å), 0.15 eV higher; In–Sr (3.41 Å), 0.30 eV higher; Pt–Sr (4.22 Å), 4.00 eV higher. Part of that comparison is only on the relaxation's coarser k-points. Pt–Sr (3.19 Å), Pt–Sr (3.17 Å) and Pt–Sr (3.30 Å) don't count, since on relaxing one of the two atoms goes back to its own site."]}, "run_times": {"this_property": ["The learned potential PET-OMat, relaxations of a supercell with an antisite pair, 2 runs (48 atoms): 24 s (10 defect positions) and 36 s (1 defect position) on 16 vCPUs.", "r²SCAN relaxation in a fixed cell, 13 runs (48 atoms, 16 k-points): from 37 s (5 steps) to 3.0 min (16 steps) on 16 vCPUs, summing to 17 min.", "r²SCAN single point, 29 runs: from 15 s (12 atoms, 500 k-points) to 5.4 min (48 atoms, 5×5×5 k-mesh) on 16 vCPUs, summing to 50 min.", "r²SCAN single point (12 atoms, 64 k-points): 24 s on 4 vCPUs (Intel Xeon).", "Together these used 18 vCPU-hours.", "Its runs, timed or not, include those on the perfect crystal."]}}